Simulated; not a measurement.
{"formula": "ZrSn2", "space_group": "Fddd", "property": "dilute substitutional solute", "of": {"solute": "Ba"}, "method": {"name": "r²SCAN supercell, relaxed in a fixed cell and corrected for its strain", "program": "dft", "known_error": "In pure non-magnetic metals, plain r²SCAN missed 22 measured heats of solution by 0.13 eV on average and up to 0.5, 32 changes of volume by 0.6 Å³ and up to 3.8, with transition metals' the worst, and 18 bindings with a vacancy by 0.07 eV and up to 0.2, and all three heats at saturation were 0.3 to 0.7 eV too high; no compound was checked."}, "notes": ["One atom of Ba took the place of one of Zr or Sn in a supercell of 48 atoms that repeats every 11.2 Å, and the atoms were relaxed in the fixed cell. Each of two unlike sites was calculated.", "The values leave out spin–orbit coupling."], "caution": "The crystal's structure or ground state is in some doubt; see the notes after the results.", "structure": {"origin_choice": 2, "cell": {"a": 5.692, "b": 9.658, "c": 9.952}, "sites": [["Zr", "8a", 0.125, 0.125, 0.125], ["Sn", "16f", 0.125, 0.456, 0.125]], "relaxed_in": "r²SCAN", "starting_structure": "a calculated one from the Materials Project"}, "values": {"replaces": "Zr", "heat_of_solution_from_its_element_eV": 1.37, "chemical_potential_of_the_replaced_atom_for_that_heat_from_its_element_eV": -1.31, "heat_of_solution_at_saturation_eV": 3.46, "change_of_volume_Å3_per_solute_atom": 28.8}, "ground_state": {"method": "r²SCAN", "program": "dft", "energy_above_hull_meV_per_atom": 0, "magnetic_order": "none"}, "notes_on_the_results": {"notes": ["Its heat of solution on Zr is 1.37 eV, counted from bcc Ba (space group Im-3m). That is for the growth of the host that favours the solute most, with a chemical potential, counted from the element at 0 K, of −1.31 eV for Zr, in equilibrium with elemental Sn. The heat would be 2.09 eV on Sn, in the growth that favours each. So those differences needn't be site preferences. The Ba prefers the site of Zr to that of Sn by 0.84 eV where the host is grown poorest in Zr, and the site of Zr to that of Sn by 0.50 eV where it is poorest in Sn. At saturation the heat on Zr is 3.46 eV, with chemical potentials, counted from the elements at 0 K, of −1.86 eV for Ba and −1.08 eV for Zr, in equilibrium with solid BaSn₂ from the Materials Project. The higher the heat at saturation, the less dissolves.", "With the Ba on Zr, relaxing moves the nearest atoms: 10 Sn by 0.11 Å outwards on average. The Ba stays on the site, and as nearest neighbours has 10 Sn at 3.11 to 3.35 Å. By the cell's stress and the host's bulk modulus, each atom of Ba would swell the crystal by 28.8 Å³, or 126% of a mean atom's volume. For the fixed cell's strain, 0.15 eV has been taken off its energy there. For a large misfit, larger cells changed the heats by up to 0.2 eV in our three tests, and may change them by more. This state has no moments, and no run started with one on the solute.", "On Sn the Ba would change the volume by +21.2 Å³, and has 9 Sn at 3.16 to 3.71 Å and 5 Zr at 3.17 to 3.45 Å.", "No site between the atoms was calculated. Each cell was relaxed again after the Ba had been pushed 0.3 Å off its place, so that no symmetry could hold it. That gained no more than 0.02 eV. A lower form may still have been missed. Zero-point motion and the entropy of vibrations are left out.", "The remaining notes are on the crystal's structure and ground state.", "Learned potentials relaxed some other structures of this formula and put them higher, and DFT didn't calculate them, so one may still be lower."]}, "run_times": {"this_property": ["Choice of a supercell: 3 s on 16 vCPUs (AMD EPYC).", "r²SCAN single point, 3 runs (6 atoms, 10×10×10 k-mesh): 19 s each on 4 vCPUs, summing to 57 s.", "r²SCAN single point, 4 runs (48 atoms): from 37 s (16 k-points, spin-polarised) to 2.8 min (5×5×5 k-mesh) on 16 vCPUs (AMD EPYC), summing to 5.9 min.", "r²SCAN relaxation in a fixed cell, 6 runs (48 atoms, 16 k-points): from 32 s (4 steps) to 85 s (8 steps) on 16 vCPUs (AMD EPYC), summing to 4.9 min.", "Together these used 3.0 vCPU-hours.", "Its runs, timed or not, include those on the perfect crystal, but not any shared ones behind its elements' energies and its competing phases."]}}